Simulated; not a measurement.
{"formula": "Hf5Ru4Ir", "space_group": "P4/mmm", "property": "optical response and colour of a metal", "method": {"name": "r²SCAN", "program": "dft", "known_error": "In our tests on 21 metals, its reflectance near 633 nm missed the measured one by 4 percentage points in the median, but by 19 to 28 in copper, TiN and AuAl₂, and in an earlier test by 38 in VN."}, "notes": ["The spectrum is that of independent particles, without local fields or spin–orbit coupling. The free electrons' damping isn't calculated, but taken as 0.1 eV. The transitions between bands are smeared by 0.1 eV, and their lifetimes, which would smooth peaks and dips, are left out.", "A reflectance is a flat surface's at normal incidence, and the colour is that of its mirror reflection in daylight. They and ε are means over polarisations. The film is free-standing and has that mean ε, and the sunlight is AM1.5G. The sphere is far smaller than the wavelength, and a value for a range is a mean over photon energy. The dip is the lowest clear local minimum from 390 to 750 nm, and its place is only rough.", "The lowest plasmon is taken as the first energy at which ε₁ rises through zero with an ε₂ under 2, or under 5 if that zero is sharp. The strongest peak of energy loss can lie far higher. Over 8 eV ε₁ often grazes zero, so the plasmon can be many eV wide, and another zero could have counted. Its energy hasn't been tested against measurement."], "structure": {"cell": {"a": 3.247, "c": 16.076}, "sites": [["Hf", "1a", 0, 0, 0], ["Hf", "2g", 0, 0, 0.1997], ["Hf", "2g", 0, 0, 0.3994], ["Ru", "2h", 0.5, 0.5, 0.1003], ["Ru", "2h", 0.5, 0.5, 0.3008], ["Ir", "1d", 0.5, 0.5, 0.5]], "relaxed_in": "r²SCAN", "starting_structure": "a calculated one from the Alexandria database"}, "values": {"unscreened_plasma_energy_of_free_electrons_eV": 4.03, "least_unscreened_plasma_energy_over_polarisations_eV": 3.45, "polarisation_of_plasmon_and_onset": "across c", "lowest_plasmon_eV": 15.63, "interband_onset_eV": null, "reflectance_percent": {"450 nm": 44, "550 nm": 46, "633 nm": 51, "650 nm": 52}, "permittivity_at_633_nm": {"ε1": 3.6, "ε2": 20}, "dip_in_reflectance": {"wavelength_nm": 470, "reflectance_percent": 44}, "interband_ε2": {"0.5 eV": 55, "0.75 eV": 39, "1 eV": 26, "1.25 eV": 21, "1.5 eV": 19, "2 eV": 19, "3 eV": 16, "5 eV": 14}, "colour_CIELAB": {"L*": 74, "a*": 2, "b*": 3, "C*": 4}, "sunlight_absorbed_by_an_opaque_piece_percent": 47, "daylight_through_a_10_nm_film_percent": 26, "width_of_hyperbolic_range_eV": 0.0, "absorption_of_a_small_sphere_in_water_um2_per_um3": {"400 to 700 nm": 12, "700 to 1350 nm": 5.8}, "mean_interband_ε2_from_800_to_2500_nm": 30}, "ground_state": {"method": "r²SCAN", "program": "dft", "energy_above_hull_meV_per_atom": 22, "magnetic_order": "none"}, "notes_on_the_results": {"notes": ["The free electrons' plasma energy is 4.03 eV (4.3 across c and 3.4 along c). The plasmon is given for light polarised across c, where the crystal conducts best. That polarisation's ε₁ first rises through zero at 1.31 eV, but with an ε₂ of 21 that is too damped to count as a plasmon. The lowest zero that is sharp, or has little loss, is the plasmon at 15.63 eV.", "Up to 8 eV, the mean ε₂ of the transitions between bands has local peaks of 20 at 4.1 eV and 13 at 6.6 eV. For light polarised across c, the ε₂ of the transitions between bands is already over 1 at 0.3 eV, the lowest energy that is looked at, so no onset is given. A clear window, in which it stays under 1 just above the plasmon, is looked for only where the plasmon lies under 5 eV.", "At 633 nm, depending on the polarisation, it reflects 50% across c and 53% along c, a contrast of 4 points by the unrounded values.", "The absorption of a small sphere of it in water has no strong, clear peak between 0.5 and 5 eV, but rises to 39 μm² per μm³ by 5 eV. The sphere's plasmon needs ε₁ near −3.5 and a small ε₂.", "From 1.08 eV to 1.30 eV, ε₁ is negative for one polarisation and positive for another. But to count as hyperbolic it has to be larger in size than ε₂ in both, and no such range is 0.05 eV wide. Within that stretch it comes nearest at 1.19 eV, where ε is −3.0 + 22i across c and 3.3 + 22i along c."]}, "run_times": {"this_property": ["r²SCAN single point with independent-particle optics (10 atoms, 507 k-points, 208 bands, k·p interpolation between the k-points): 2.4 min on 4 vCPUs (AMD EPYC)."]}}